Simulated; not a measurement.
{"material": "amorphous Sc₂Ti₂O₇ on AlGaAs₂", "family": "amorphous insulators on silicon, germanium and other cubic channels", "design": {"channel": "AlGaAs2", "host": "Ti", "guest": "Sc", "share": 0.5, "nitrogen": 0}, "what": "one cell of amorphous Sc₂Ti₂O₇", "formula": "Sc20Ti20O70", "method": "Quenched from the melt with the learned potential PET-MAD, which also gave the vibrations, and relaxed with its cell in r²SCAN (our DFT code). The gap with vibrations is from one snapshot, so its difference from the gap at rest is noisy. A gap is at Γ. It passes over one filled level for every 20 anions, and up to as many empty ones that are spread over fewer than ten atoms. The optical permittivity is from r²SCAN in VASP.", "check_against_measurements": {"summary": "This method failed its check, against internal photoemission from one group on 12 channels and photoemission from seven groups on silicon. Between channels, a change in the insulator's conduction edge over the channel's valence edge was 0.68 eV off (root mean square), where 0.5 was allowed and predicting no change gives 0.70. A change of insulator was 0.69 eV off for electrons, against 0.64, and 0.87 for holes, against 0.92. Without silica, both were about twice as far off as predicting no change. Against internal photoemission, the conduction edges of insulators other than silica lay 0.5 eV too low on silicon, on average, and 0.5 eV too high on germanium. Barriers for holes were 0.7 eV too high on average, and Al₂O₃'s and HfO₂'s on silicon 0.9 to 2.3 eV too high. Nine of the alloy channels weren't compared, SiGe among them. The channel's gap, which the barrier for electrons subtracts, is unchecked, as are the density, the permittivity and the bonds.", "properties": {}}, "caveats": ["By our own rule, a cell is partly crystallised if its cations' strongest Bragg peak is over half a perfect crystal's. Glassy ones have 0.15 to 0.4 of it, and some lie between.", "The hybrid's gaps of these glasses can miss those of real films by about 2 eV either way. Silica's is 9.9 eV against a measured 8.9 (Afanas'ev and Stesmans, 2000)."], "quench_ps": 14.4, "partly_crystallised": false, "density_g_cm3": 3.539, "optical_permittivity_zz": 4.456, "gap_ev": {"r2scan": 3.778, "hse06": 5.0, "dielectric_dependent_pbe0": 5.516, "dielectric_dependent_pbe0_with_vibrations": 5.064}, "cations": {"Sc": {"anions_around": 5.85, "median_bond_angstrom": 2.109}, "Ti": {"anions_around": 5.35, "median_bond_angstrom": 1.912}}, "largest_force_left_ev_angstrom": 0.035, "structure_from_learned_potential": {"lattice_angstrom": [[11.209, 0.0, 0.0], [0.0, 11.209, 0.0], [0.0, 0.0, 11.209]], "sites_fractional": [["O", 0.6868, 0.0613, 0.9815], ["O", 0.3642, 0.7462, 0.8975], ["O", 0.1011, 0.6848, 0.6979], ["O", 0.4218, 0.5552, 0.0535], ["O", 0.7791, 0.8302, 0.0091], ["Sc", 0.1828, 0.2277, 0.6746], ["O", 0.6333, 0.9045, 0.1895], ["O", 0.3193, 0.8116, 0.1583], ["O", 0.8332, 0.4837, 0.4114], ["Ti", 0.197, 0.3675, 0.1845], ["O", 0.1311, 0.9076, 0.9249], ["Sc", 0.9478, 0.8774, 0.9762], ["O", 0.7404, 0.6342, 0.1939], ["O", 0.4184, 0.0254, 0.6625], ["Sc", 0.8069, 0.1131, 0.8617], ["O", 0.8678, 0.7311, 0.605], ["Sc", 0.6779, 0.3299, 0.3116], ["Ti", 0.7047, 0.574, 0.4689], ["Sc", 0.9912, 0.3986, 0.4742], ["Ti", 0.1267, 0.5849, 0.313], ["Sc", 0.9333, 0.627, 0.7591], ["O", 0.5682, 0.3617, 0.6825], ["O", 0.4442, 0.0619, 0.2206], ["Sc", 0.8067, 0.8545, 0.474], ["O", 0.3391, 0.327, 0.0887], ["O", 0.0815, 0.9125, 0.579], ["O", 0.016, 0.8598, 0.1373], ["O", 0.1631, 0.7474, 0.3512], ["O", 0.2686, 0.8521, 0.7325], ["O", 0.5597, 0.0862, 0.4806], ["O", 0.0954, 0.4003, 0.0694], ["Sc", 0.3448, 0.7983, 0.3449], ["O", 0.951, 0.8107, 0.3849], ["O", 0.6761, 0.1354, 0.7154], ["O", 0.8564, 0.5091, 0.0409], ["O", 0.6016, 0.8723, 0.8456], ["Ti", 0.6315, 0.9161, 0.0089], ["Ti", 0.1217, 0.0683, 0.9199], ["Ti", 0.707, 0.099, 0.5585], ["O", 0.9335, 0.1694, 0.7331], ["Ti", 0.0536, 0.5548, 0.0059], ["O", 0.48, 0.6789, 0.2628], ["O", 0.5071, 0.8861, 0.3845], ["O", 0.8706, 0.0296, 0.5454], ["O", 0.8461, 0.4611, 0.6938], ["Ti", 0.4201, 0.4131, 0.6278], ["O", 0.1364, 0.0585, 0.7421], ["Sc", 0.4992, 0.1905, 0.7489], ["Ti", 0.625, 0.7426, 0.2404], ["O", 0.7552, 0.2303, 0.4669], ["O", 0.1838, 0.2358, 0.871], ["O", 0.6751, 0.161, 0.2592], ["O", 0.8873, 0.9445, 0.789], ["Ti", 0.1349, 0.1263, 0.3707], ["Sc", 0.6822, 0.4826, 0.7562], ["O", 0.4914, 0.7936, 0.6553], ["Ti", 0.3249, 0.2205, 0.9519], ["Ti", 0.4865, 0.4142, 0.0293], ["Sc", 0.6667, 0.7724, 0.7091], ["O", 0.02, 0.4901, 0.8558], ["O", 0.2439, 0.0916, 0.0433], ["O", 0.4615, 0.3109, 0.9], ["Ti", 0.5921, 0.0284, 0.3016], ["Ti", 0.3335, 0.9844, 0.1412], ["O", 0.369, 0.5472, 0.6969], ["Ti", 0.0663, 0.8779, 0.2796], ["O", 0.0277, 0.6161, 0.1835], ["O", 0.8168, 0.3474, 0.1991], ["O", 0.0062, 0.0338, 0.3091], ["Ti", 0.7543, 0.3789, 0.0399], ["Sc", 0.339, 0.704, 0.6277], ["O", 0.3895, 0.3992, 0.4737], ["O", 0.7515, 0.6498, 0.82], ["Sc", 0.174, 0.7447, 0.8576], ["O", 0.1996, 0.2285, 0.2679], ["O", 0.3537, 0.6522, 0.4581], ["O", 0.3221, 0.8776, 0.5108], ["Sc", 0.8586, 0.1265, 0.3533], ["Sc", 0.9521, 0.349, 0.7763], ["Ti", 0.9718, 0.0174, 0.6766], ["Sc", 0.4192, 0.5266, 0.3583], ["Sc", 0.0401, 0.7358, 0.5318], ["Sc", 0.4247, 0.9111, 0.8278], ["O", 0.3496, 0.2759, 0.6848], ["O", 0.8123, 0.2932, 0.9136], ["O", 0.1916, 0.6217, 0.9911], ["O", 0.2219, 0.9727, 0.2853], ["Sc", 0.8856, 0.5147, 0.2293], ["O", 0.7452, 0.9881, 0.3739], ["O", 0.9849, 0.707, 0.9184], ["Ti", 0.4107, 0.7216, 0.0474], ["O", 0.0076, 0.2236, 0.4197], ["O", 0.0676, 0.5685, 0.4687], ["O", 0.642, 0.4744, 0.9467], ["O", 0.2074, 0.1172, 0.5239], ["Sc", 0.7372, 0.6544, 0.0034], ["O", 0.971, 0.0742, 0.9669], ["O", 0.4502, 0.9245, 0.0195], ["O", 0.6677, 0.9159, 0.5908], ["O", 0.5989, 0.3663, 0.1397], ["Ti", 0.4989, 0.9307, 0.5459], ["O", 0.4005, 0.0983, 0.8717], ["O", 0.2644, 0.5067, 0.2574], ["Ti", 0.2343, 0.9664, 0.6154], ["O", 0.6428, 0.5959, 0.6173], ["O", 0.6948, 0.7227, 0.4024], ["O", 0.5985, 0.4832, 0.3875], ["O", 0.0524, 0.4266, 0.3012], ["O", 0.5786, 0.7294, 0.0564], ["O", 0.0685, 0.3521, 0.6338]]}, "structure_after_r2scan": {"lattice_angstrom": [[11.111, 0.337, 0.012], [0.337, 11.299, -0.062], [0.012, -0.062, 11.134]], "sites_fractional": [["O", 0.6652, 0.0814, 0.9763], ["O", 0.3759, 0.746, 0.897], ["O", 0.0756, 0.6814, 0.723], ["O", 0.4217, 0.5604, 0.0535], ["O", 0.7799, 0.8575, 0.0063], ["Sc", 0.1984, 0.2114, 0.6711], ["O", 0.6352, 0.9179, 0.1882], ["O", 0.3226, 0.8195, 0.1484], ["O", 0.8627, 0.5096, 0.4325], ["Ti", 0.1978, 0.3596, 0.1961], ["O", 0.1334, 0.8983, 0.9197], ["Sc", 0.9522, 0.8764, 0.9776], ["O", 0.7638, 0.6651, 0.2009], ["O", 0.3954, 0.0141, 0.6566], ["Sc", 0.8029, 0.1147, 0.8679], ["O", 0.8493, 0.7278, 0.6096], ["Sc", 0.6348, 0.3307, 0.3334], ["Ti", 0.7215, 0.5952, 0.4756], ["Sc", 0.0084, 0.4024, 0.483], ["Ti", 0.1343, 0.584, 0.3168], ["Sc", 0.9226, 0.6114, 0.7802], ["O", 0.57, 0.3613, 0.6804], ["O", 0.4288, 0.0626, 0.2248], ["Sc", 0.8084, 0.8704, 0.4714], ["O", 0.3399, 0.3193, 0.0914], ["O", 0.0762, 0.897, 0.5862], ["O", 0.0146, 0.8522, 0.1411], ["O", 0.1749, 0.7412, 0.327], ["O", 0.2729, 0.8235, 0.716], ["O", 0.5462, 0.089, 0.4813], ["O", 0.0988, 0.3947, 0.0774], ["Sc", 0.3493, 0.7971, 0.3324], ["O", 0.959, 0.8056, 0.3957], ["O", 0.6729, 0.1383, 0.7164], ["O", 0.8362, 0.4976, 0.0575], ["O", 0.5998, 0.8865, 0.8407], ["Ti", 0.6248, 0.9344, 0.0041], ["Ti", 0.1172, 0.0626, 0.9166], ["Ti", 0.7021, 0.1032, 0.5548], ["O", 0.9369, 0.1628, 0.7475], ["Ti", 0.0551, 0.5538, 0.0188], ["O", 0.4904, 0.6902, 0.2407], ["O", 0.5104, 0.8867, 0.3779], ["O", 0.865, 0.0305, 0.5594], ["O", 0.8479, 0.4505, 0.7161], ["Ti", 0.4389, 0.4004, 0.5901], ["O", 0.1452, 0.0464, 0.7415], ["Sc", 0.498, 0.2028, 0.7555], ["Ti", 0.6345, 0.7619, 0.2457], ["O", 0.7374, 0.2361, 0.4661], ["O", 0.1654, 0.2366, 0.8628], ["O", 0.6482, 0.17, 0.2539], ["O", 0.8891, 0.9409, 0.7939], ["Ti", 0.1186, 0.1222, 0.3681], ["Sc", 0.6779, 0.4825, 0.7618], ["O", 0.5036, 0.796, 0.6499], ["Ti", 0.3092, 0.2271, 0.949], ["Ti", 0.4776, 0.4131, 0.0285], ["Sc", 0.6765, 0.7753, 0.7085], ["O", 0.0189, 0.4835, 0.8712], ["O", 0.2315, 0.0946, 0.0386], ["O", 0.4313, 0.3198, 0.8881], ["Ti", 0.5814, 0.0387, 0.304], ["Ti", 0.3241, 0.9888, 0.1394], ["O", 0.3719, 0.5316, 0.6572], ["Ti", 0.0623, 0.8762, 0.2839], ["O", 0.0213, 0.6036, 0.1897], ["O", 0.8045, 0.3361, 0.2238], ["O", 0.9892, 0.0356, 0.3094], ["Ti", 0.7476, 0.3701, 0.0546], ["Sc", 0.3705, 0.6965, 0.6038], ["O", 0.4704, 0.3828, 0.4247], ["O", 0.7383, 0.6452, 0.8319], ["Sc", 0.1911, 0.7358, 0.8529], ["O", 0.1972, 0.2178, 0.2718], ["O", 0.3797, 0.6438, 0.4332], ["O", 0.3256, 0.8645, 0.5012], ["Sc", 0.8441, 0.1564, 0.33], ["Sc", 0.9679, 0.336, 0.7948], ["Ti", 0.9722, 0.0123, 0.6822], ["Sc", 0.4489, 0.5314, 0.3157], ["Sc", 0.0274, 0.725, 0.554], ["Sc", 0.4211, 0.9094, 0.8221], ["O", 0.3619, 0.271, 0.6443], ["O", 0.827, 0.2823, 0.9373], ["O", 0.1875, 0.6187, 0.9872], ["O", 0.2102, 0.97, 0.2831], ["Sc", 0.8818, 0.5041, 0.2432], ["O", 0.7438, 0.0102, 0.378], ["O", 0.9492, 0.6913, 0.9495], ["Ti", 0.4301, 0.7269, 0.0494], ["O", 0.9917, 0.2316, 0.413], ["O", 0.0958, 0.5705, 0.4791], ["O", 0.6282, 0.4334, 0.9416], ["O", 0.189, 0.1005, 0.5198], ["Sc", 0.7673, 0.6777, 0.0138], ["O", 0.9693, 0.0665, 0.9764], ["O", 0.4449, 0.9364, 0.0138], ["O", 0.6653, 0.9244, 0.59], ["O", 0.5761, 0.3873, 0.1592], ["Ti", 0.4987, 0.9335, 0.5406], ["O", 0.3889, 0.1069, 0.8618], ["O", 0.2722, 0.4965, 0.2618], ["Ti", 0.2314, 0.9492, 0.6103], ["O", 0.6428, 0.5952, 0.6192], ["O", 0.6986, 0.7432, 0.4082], ["O", 0.6358, 0.5159, 0.3672], ["O", 0.0625, 0.4243, 0.3098], ["O", 0.5937, 0.7419, 0.049], ["O", 0.0764, 0.3376, 0.6398]]}, "run_times": ["r²SCAN and HSE06 on the channel's crystal in our DFT code (8 atoms): 41 s on 16 vCPUs (AMD EPYC).", "melt, quench and vibrations of the glass with PET-MAD, 6 runs (110 atoms): 2,311 to 3,301 s each on 4 vCPUs (AMD EPYC).", "r²SCAN relaxation of the glass in our DFT code, 6 runs (110 atoms): 186 to 826 s each on 16 vCPUs (AMD EPYC, Intel Xeon).", "levels of the glass in our DFT code, once with HSE06 and twice with dielectric-dependent PBE0, 6 runs (110 atoms): 238 to 871 s each on 16 vCPUs (AMD EPYC, Intel Xeon).", "melt and quench of the insulator on the channel with PET-MAD, 10 runs (232 atoms): 546 to 1,466 s each on 16 vCPUs (AMD EPYC, Intel Xeon).", "r²SCAN relaxation of the stack in our DFT code, 10 runs (232 atoms): 196 to 830 s each on 16 vCPUs (AMD EPYC, Intel Xeon)."]}